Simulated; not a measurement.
{"formula": "SiC", "space_group": "P6_3mc", "property": "effective masses", "method": {"name": "r²SCAN without spin–orbit coupling or phonons, as the bare bands' conductivity masses, averaged over each edge's carriers at 300 K", "program": "The DFT code and BoltzTraP2 26.3.1", "known_error": "In our tests against HSE06 with spin–orbit coupling, r²SCAN's mean masses were 8% off for the electrons of 12 semiconductors and 13% off for the holes of nine, which were mostly too light."}, "notes": ["A carrier's mass is the harmonic mean over directions.", "The distance to the next band is the least at one k-point, among the states within 0.1 eV of the edge.", "The remaining notes are on the crystal's structure and ground state.", "The gap in r²SCAN is typically 20 to 30% too narrow, by our tests."], "caution": "The crystal's structure or ground state is in some doubt; see the notes after the results.", "structure": {"cell": {"a": 3.079, "c": 20.137}, "sites": [["Si", "2a", 0, 0, 0], ["Si", "2b", "1/3", "2/3", 0.1249], ["Si", "2b", "1/3", "2/3", 0.3751], ["Si", "2b", "1/3", "2/3", 0.75], ["C", "2a", 0, 0, 0.0938], ["C", "2b", "1/3", "2/3", 0.2186], ["C", "2b", "1/3", "2/3", 0.4688], ["C", "2b", "1/3", "2/3", 0.844]], "relaxed_in": "r²SCAN", "starting_structure": "a measured one from the Crystallography Open Database"}, "values": {"electron_mass_mₑ": 0.4, "electron_masses_by_direction_mₑ": {"in the ab plane": 0.34, "along c": 0.62}, "electron_density_of_states_mass_mₑ": 0.88, "effective_density_of_conduction_states_at_300_K_per_cm3": 2.1e+19, "conduction_bottom_at": "M", "distance_to_the_next_conduction_band_eV": 0.08, "hole_mass_mₑ": 1.2, "hole_masses_by_direction_mₑ": {"in the ab plane": 1.1, "along c": 1.3}, "hole_density_of_states_mass_mₑ": 2.4, "effective_density_of_valence_states_at_300_K_per_cm3": 9.3e+19, "valence_top_at": "Γ", "distance_to_the_next_valence_band_eV": 0.0}, "measured": ["Measured on SiC (α, P63mc): electron mass 0.6 m_e (averaged effective mass).", "Measured on SiC (4H, P63mc): electron mass 0.42 m_e (in the basal plane, 298 K).", "Measured on SiC (4H, P63mc): electron mass 0.33 m_e (along c, M-L direction).", "Measured on SiC (alpha, wurtzite, P63mc): electron mass 0.6 m_e (300 K).", "Measured on SiC (4H, P63mc): electron mass 0.42 m_e (in the basal plane, 300 K, average perpendicular to c).", "Measured on SiC (4H, P63mc): electron mass 0.33 m_e (along c, 298 K).", "Measured on SiC (phase not stated): electron mass 0.6 m_e.", "Measured on SiC (6H, P63mc): electron mass 0.42 m_e (in the basal plane).", "Measured on SiC (6H, P63mc): hole mass 1 m_e (single overall value).", "Measured on SiC (6H, P63mc): hole mass 0.66 m_e (in the basal plane).", "Measured on SiC (4H, P63mc): hole mass 1.75 m_e (along c, uppermost valence band, optically detected cyclotron resonance).", "Measured on SiC (α, hexagonal, P63mc): hole mass 1 m_e.", "Measured on SiC (4H, P63mc): hole mass 0.66 m_e (in the basal plane).", "Measured on SiC (6H, P63mc): hole mass 1.85 m_e (along c).", "Measured on SiC (4H, P63mc): hole mass 1 m_e (300 K).", "Measured on SiC (4H, P63mc): hole mass 0.66 m_e (in the basal plane, 298 K).", "Measured on SiC (6H, P63mc): hole mass 1.85 m_e (along c, 298 K)."], "ground_state": {"method": "r²SCAN", "program": "dft", "energy_above_hull_meV_per_atom": 0, "magnetic_order": "none"}, "notes_on_the_results": {"notes": ["Two bands meet at the valence top.", "The remaining notes are on the crystal's structure and ground state.", "One structure of this formula that might lie lower, SiC (a second form in space group R3m, with 98 atoms in its primitive cell), went uncalculated, so the energy above the hull may be too low."]}, "run_times": {"this_property": ["r²SCAN single point with band energies (16 atoms, 128 k-points, bands at 42 k-points): 12 s on 4 vCPUs (AMD EPYC).", "r²SCAN single point with band energies, 5 runs (16 atoms, 128 k-points): from 7 s (bands at 123 k-points) to 17 s (bands at 320 k-points) on 16 vCPUs (AMD EPYC), summing to 59 s.", "BoltzTraP2, band interpolation and Boltzmann transport (16 atoms, 12 bands, 611 irreducible k-points): 32 s on 4 vCPUs (AMD EPYC).", "Together these used 19 vCPU-minutes."]}}